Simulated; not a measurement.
{"material": "CuZn(110) on Sr-ended SrVO₃(001) (cubic perovskite structure)", "family": "metal films on metallic oxides", "design": {"metal": "CuZn(110)", "substrate": "SrVO3(001):Sr"}, "interface": "CuZn(110) on Sr-ended SrVO₃(001) (cubic perovskite structure)", "metal_structure": "caesium chloride", "model": "A clean film on a clean face, at 0 K. It is strained to a common cell with at least six of its atoms to a layer, and never to a smaller one or a multiple of that, even where the two lattices match, so it usually meets the face at many different sites. The work of adhesion is the work to part them, or twice the metal's surface energy if that is less. The contact angle follows from it by the Young–Dupré equation.", "method": "r²SCAN+rVV10 with PAW, in the DFT code. The learned potential PET-MAD searched for the face's reconstruction and the film's placing, and DFT relaxed the lowest that it found, with the ceramic's lower half held and the film's outer layers rigid. There is no dipole correction. Each material's crystal, the ceramic's surface energy and the metal's were calculated once beforehand, and aren't among this design's timed runs. The crystals are from the DFT code, and a surface energy whose method isn't given above is from the DFT code.", "check_against_measurements": {"summary": "No measurement of wetting was found for these crystals, so the values are unchecked. On insulating oxides and halides, the same method's changes were 0.73 J/m² off, against 0.84 for predicting none.", "properties": {}}, "known_limit": "There is no Hubbard U, and no spin unless the metal is a magnet, so the oxide's metal ions at the cut face may be poorly described.", "warnings": ["This face's ending names its highest atoms, or an ionic crystal's highest cation, which needn't make up its whole outer plane.", "The film is perfectly ordered, and none of its elements is let gather at a face. Its contact angle is only formal."], "work_of_adhesion_J_per_m2": 0.99, "work_to_part_J_per_m2": 0.99, "work_to_part_before_sides_relax_J_per_m2": 1.25, "work_to_part_by_PET_MAD_J_per_m2": 0.68, "given_back_as_sides_relax_J_per_m2": {"film": 0.02, "ceramic": 0.24}, "contact_angle_degrees": 113, "metal_surface_energy_J_per_m2": 1.61, "ceramic_surface_energy_mean_of_both_faces_J_per_m2": 1.51, "first_layer_above_highest_ceramic_atom_angstrom": 3.17, "first_layer_to_nearest_ceramic_atom": {"Cu–Sr": {"least_angstrom": 3.31, "mean_angstrom": 3.56, "film_atoms": 6, "film_atoms_near_the_least": 4, "near_means_within_angstrom": 0.35}, "Cu–O": {"least_angstrom": 3.28, "mean_angstrom": 3.61, "film_atoms": 6, "film_atoms_near_the_least": 3, "near_means_within_angstrom": 0.35}, "Cu–V": {"least_angstrom": 5.05, "mean_angstrom": 5.3, "film_atoms": 6, "film_atoms_near_the_least": 4, "near_means_within_angstrom": 0.35}, "Zn–Sr": {"least_angstrom": 3.28, "mean_angstrom": 3.52, "film_atoms": 6, "film_atoms_near_the_least": 5, "near_means_within_angstrom": 0.35}, "Zn–O": {"least_angstrom": 3.1, "mean_angstrom": 3.53, "film_atoms": 6, "film_atoms_near_the_least": 1, "near_means_within_angstrom": 0.35}, "Zn–V": {"least_angstrom": 4.89, "mean_angstrom": 5.22, "film_atoms": 6, "film_atoms_near_the_least": 3, "near_means_within_angstrom": 0.35}}, "in_the_top_angstrom_of_a_cell_of_the_bare_face": "1 O and 1 Sr", "area_angstrom2": 72.9, "film_principal_strains": [0.0385, -0.0209], "angle_as_laid_between_film_shortest_in_plane_bond_and_face_shortest_repeat_degrees": 7.1, "k_mesh": [3, 3, 1], "crystals": ["SrVO₃ is indexed in Pm-3m, with a = 3.818 Å, as DFT relaxed it. It started from the Crystallography Open Database's entry 1512117, which PET-MAD relaxed first.", "CuZn is indexed in Pm-3m, with a = 2.906 Å, as DFT relaxed it. It started from the Crystallography Open Database's entry 9008814, which PET-MAD relaxed first."], "structure_relaxed_by_PET_MAD": {"cell_angstrom": [[3.818, 7.636, 0.0], [-7.636, 3.818, 0.0], [0.0, 0.0, 30.02]], "elements": ["Sr", "Sr", "Sr", "Sr", "Sr", "O", "O", "O", "O", "O", "V", "V", "V", "V", "V", "O", "O", "O", "O", "O", "O", "O", "O", "O", "O", "Sr", "Sr", "Sr", "Sr", "Sr", "O", "O", "O", "O", "O", "V", "V", "V", "V", "V", "O", "O", "O", "O", "O", "O", "O", "O", "O", "O", "Sr", "Sr", "Sr", "Sr", "Sr", "O", "O", "O", "O", "O", "V", "V", "V", "V", "V", "O", "O", "O", "O", "O", "O", "O", "O", "O", "O", "Zn", "Zn", "Zn", "Zn", "Zn", "Zn", "Cu", "Cu", "Cu", "Cu", "Cu", "Cu", "Zn", "Zn", "Zn", "Zn", "Zn", "Zn", "Cu", "Cu", "Cu", "Cu", "Cu", "Cu", "Zn", "Zn", "Zn", "Zn", "Zn", "Zn", "Cu", "Cu", "Cu", "Cu", "Cu", "Cu", "Zn", "Zn", "Zn", "Zn", "Zn", "Zn", "Cu", "Cu", "Cu", "Cu", "Cu", "Cu"], "positions_angstrom": [[-3.84, 3.788, 15.045], [-3.816, 7.636, 15.08], [-3.816, 11.461, 15.053], [-0.003, 3.833, 15.057], [0.006, 7.632, 15.026], [-1.912, 1.913, 14.995], [-1.915, 5.718, 14.996], [-1.912, 9.536, 15.0], [-5.722, 5.734, 15.011], [1.913, 5.735, 14.997], [-1.907, 1.911, 13.188], [-1.918, 5.724, 13.193], [-1.916, 9.541, 13.185], [-5.727, 5.732, 13.196], [1.91, 5.726, 13.19], [-0.002, 9.542, 13.14], [-3.821, 5.725, 13.143], [-3.818, 9.543, 13.14], [0.002, 1.913, 13.149], [-0.0, 5.726, 13.146], [-1.912, 3.817, 13.136], [-1.913, 7.633, 13.142], [-5.73, 3.818, 13.151], [-5.726, 7.637, 13.148], [1.911, 7.637, 13.138], [-3.82, 3.818, 11.217], [-3.82, 7.633, 11.217], [-0.001, 0.002, 11.218], [-0.001, 3.819, 11.217], [-0.001, 7.634, 11.217], [-1.906, 1.909, 11.225], [-1.91, 5.727, 11.225], [-1.91, 9.545, 11.228], [-5.728, 5.728, 11.229], [1.908, 5.725, 11.226], [-1.909, 1.909, 9.314], [-1.909, 5.727, 9.314], [-1.909, 9.545, 9.314], [-5.727, 5.727, 9.314], [1.909, 5.727, 9.314], [-3.818, 1.909, 9.314], [-3.818, 5.727, 9.314], [-3.818, 9.545, 9.314], [0.0, 1.909, 9.314], [0.0, 5.727, 9.314], [-1.909, 3.818, 9.314], [-1.909, 7.636, 9.314], [-5.727, 3.818, 9.314], [1.909, 3.818, 9.314], [1.909, 7.636, 9.314], [-3.815, 3.817, 7.322], [-3.815, 7.635, 7.322], [-7.633, 3.817, 7.322], [0.003, 3.817, 7.322], [0.003, 7.635, 7.322], [-1.907, 1.906, 7.396], [-1.907, 5.724, 7.396], [-1.907, 9.542, 7.396], [-5.725, 5.724, 7.396], [1.91, 5.724, 7.396], [-1.907, 1.912, 5.61], [-1.907, 5.73, 5.61], [-1.907, 9.548, 5.61], [-5.725, 5.73, 5.61], [1.911, 5.73, 5.61], [-3.812, 1.912, 5.5], [-3.812, 5.73, 5.5], [-3.812, 9.548, 5.5], [0.006, 1.912, 5.5], [0.006, 5.73, 5.5], [-1.897, 3.811, 5.5], [-1.897, 7.629, 5.5], [-5.715, 3.811, 5.5], [-5.715, 7.629, 5.5], [1.92, 7.629, 5.5], [-0.992, 8.479, 18.262], [0.963, 12.355, 18.26], [-3.51, 9.768, 18.249], [-1.608, 13.574, 18.11], [-6.028, 11.069, 18.247], [-4.156, 14.838, 18.338], [1.195, 9.8, 18.236], [-0.573, 5.933, 18.285], [-1.277, 11.051, 18.315], [-3.26, 7.248, 18.368], [-3.791, 12.288, 18.347], [-5.734, 8.463, 18.271], [-0.003, 10.407, 20.379], [-1.902, 6.579, 20.359], [-2.542, 11.658, 20.405], [-4.492, 7.888, 20.412], [-5.123, 12.975, 20.351], [-6.996, 9.117, 20.376], [0.309, 7.844, 20.407], [2.206, 11.684, 20.414], [-2.244, 9.111, 20.386], [-0.348, 12.972, 20.372], [-4.792, 10.416, 20.39], [-2.858, 14.17, 20.392], [-0.844, 8.74, 22.465], [1.065, 12.558, 22.465], [-3.389, 10.013, 22.465], [-1.48, 13.831, 22.465], [-5.934, 11.285, 22.465], [-4.025, 15.103, 22.465], [1.384, 10.013, 22.465], [-0.525, 6.195, 22.465], [-1.162, 11.285, 22.465], [-3.071, 7.468, 22.465], [-3.707, 12.558, 22.465], [-5.616, 8.74, 22.465], [0.111, 10.649, 24.52], [-1.798, 6.831, 24.52], [-2.434, 11.922, 24.52], [-4.343, 8.104, 24.52], [-4.98, 13.194, 24.52], [-6.888, 9.376, 24.52], [0.429, 8.104, 24.52], [2.338, 11.922, 24.52], [-2.116, 9.376, 24.52], [-0.207, 13.194, 24.52], [-4.661, 10.649, 24.52], [-2.752, 14.467, 24.52]]}, "structure_relaxed_by_DFT": {"cell_angstrom": [[3.818, 7.636, 0.0], [-7.636, 3.818, 0.0], [0.0, 0.0, 30.02]], "elements": ["Sr", "Sr", "Sr", "Sr", "Sr", "O", "O", "O", "O", "O", "V", "V", "V", "V", "V", "O", "O", "O", "O", "O", "O", "O", "O", "O", "O", "Sr", "Sr", "Sr", "Sr", "Sr", "O", "O", "O", "O", "O", "V", "V", "V", "V", "V", "O", "O", "O", "O", "O", "O", "O", "O", "O", "O", "Sr", "Sr", "Sr", "Sr", "Sr", "O", "O", "O", "O", "O", "V", "V", "V", "V", "V", "O", "O", "O", "O", "O", "O", "O", "O", "O", "O", "Zn", "Zn", "Zn", "Zn", "Zn", "Zn", "Cu", "Cu", "Cu", "Cu", "Cu", "Cu", "Zn", "Zn", "Zn", "Zn", "Zn", "Zn", "Cu", "Cu", "Cu", "Cu", "Cu", "Cu", "Zn", "Zn", "Zn", "Zn", "Zn", "Zn", "Cu", "Cu", "Cu", "Cu", "Cu", "Cu", "Zn", "Zn", "Zn", "Zn", "Zn", "Zn", "Cu", "Cu", "Cu", "Cu", "Cu", "Cu"], "positions_angstrom": [[-3.826, 3.804, 15.012], [-3.812, 7.639, 15.029], [-3.812, 11.474, 15.026], [0.006, 3.833, 15.001], [0.002, 7.63, 14.998], [-1.917, 1.914, 14.965], [-1.906, 5.721, 14.963], [-1.911, 9.541, 14.967], [-5.718, 5.736, 14.978], [1.915, 5.734, 14.967], [-1.908, 1.912, 13.168], [-1.912, 5.727, 13.168], [-1.912, 9.546, 13.168], [-5.722, 5.731, 13.17], [1.917, 5.73, 13.168], [-0.001, 9.545, 13.12], [-3.817, 5.727, 13.122], [-3.816, 9.548, 13.12], [0.002, 1.913, 13.131], [0.003, 5.728, 13.122], [-1.909, 3.819, 13.117], [-1.91, 7.635, 13.122], [-5.727, 3.821, 13.13], [-5.722, 7.639, 13.125], [1.912, 7.639, 13.122], [-3.818, 3.817, 11.207], [-3.817, 7.636, 11.207], [0.001, 0.003, 11.208], [0.001, 3.82, 11.207], [0.0, 7.636, 11.207], [-1.906, 1.909, 11.22], [-1.909, 5.728, 11.219], [-1.91, 9.547, 11.221], [-5.727, 5.728, 11.224], [1.911, 5.728, 11.221], [-1.909, 1.909, 9.314], [-1.909, 5.727, 9.314], [-1.909, 9.545, 9.314], [-5.727, 5.727, 9.314], [1.909, 5.727, 9.314], [-3.818, 1.909, 9.314], [-3.818, 5.727, 9.314], [-3.818, 9.545, 9.314], [0.0, 1.909, 9.314], [0.0, 5.727, 9.314], [-1.909, 3.818, 9.314], [-1.909, 7.636, 9.314], [-5.727, 3.818, 9.314], [1.909, 3.818, 9.314], [1.909, 7.636, 9.314], [-3.815, 3.817, 7.322], [-3.815, 7.635, 7.322], [-7.633, 3.817, 7.322], [0.003, 3.817, 7.322], [0.003, 7.635, 7.322], [-1.907, 1.906, 7.396], [-1.907, 5.724, 7.396], [-1.907, 9.542, 7.396], [-5.725, 5.724, 7.396], [1.91, 5.724, 7.396], [-1.907, 1.912, 5.61], [-1.907, 5.73, 5.61], [-1.907, 9.548, 5.61], [-5.725, 5.73, 5.61], [1.911, 5.73, 5.61], [-3.812, 1.912, 5.5], [-3.812, 5.73, 5.5], [-3.812, 9.548, 5.5], [0.006, 1.912, 5.5], [0.006, 5.73, 5.5], [-1.897, 3.811, 5.5], [-1.897, 7.629, 5.5], [-5.715, 3.811, 5.5], [-5.715, 7.629, 5.5], [1.92, 7.629, 5.5], [-0.954, 8.535, 18.183], [0.981, 12.383, 18.176], [-3.482, 9.817, 18.169], [-1.59, 13.628, 18.047], [-6.026, 11.103, 18.174], [-4.13, 14.893, 18.245], [1.252, 9.838, 18.168], [-0.591, 5.999, 18.213], [-1.247, 11.102, 18.239], [-3.211, 7.288, 18.269], [-3.785, 12.339, 18.265], [-5.706, 8.528, 18.202], [-0.033, 10.345, 20.27], [-1.944, 6.526, 20.262], [-2.577, 11.6, 20.294], [-4.511, 7.822, 20.296], [-5.148, 12.916, 20.252], [-7.033, 9.06, 20.264], [0.274, 7.78, 20.314], [2.169, 11.622, 20.315], [-2.273, 9.054, 20.288], [-0.382, 12.902, 20.267], [-4.827, 10.351, 20.29], [-2.883, 14.117, 20.288], [-0.846, 8.74, 22.36], [1.063, 12.557, 22.36], [-3.391, 10.012, 22.36], [-1.482, 13.83, 22.36], [-5.936, 11.285, 22.36], [-4.027, 15.103, 22.36], [1.381, 10.012, 22.36], [-0.528, 6.194, 22.36], [-1.164, 11.285, 22.36], [-3.073, 7.467, 22.36], [-3.709, 12.557, 22.36], [-5.618, 8.74, 22.36], [0.109, 10.648, 24.415], [-1.8, 6.831, 24.415], [-2.436, 11.921, 24.415], [-4.345, 8.103, 24.415], [-4.982, 13.194, 24.415], [-6.891, 9.376, 24.415], [0.427, 8.103, 24.415], [2.336, 11.921, 24.415], [-2.118, 9.376, 24.415], [-0.209, 13.194, 24.415], [-4.664, 10.648, 24.415], [-2.755, 14.466, 24.415]]}, "run_times": ["search of a film's placings with PET-MAD (123 atoms): 106 s on 16 vCPUs (AMD EPYC).", "r²SCAN+rVV10 relaxation of a slab, 5 runs (48 to 123 atoms): 45 to 256 s each on 16 vCPUs (AMD EPYC, Intel Xeon).", "r²SCAN+rVV10 relaxation of a joined cell (123 atoms): 311 s on 16 vCPUs (AMD EPYC).", "r²SCAN+rVV10 relaxation of a bare slab, 2 runs (75 atoms): 101 to 246 s each on 16 vCPUs (Intel Xeon).", "r²SCAN+rVV10 relaxation of a bare film in the DFT code, 2 runs (48 atoms): 78 to 142 s each on 16 vCPUs (AMD EPYC, Intel Xeon)."]}